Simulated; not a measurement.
{"formula": "K2CaThO4", "space_group": "P2/m", "property": "relaxed structure and formation energy", "method": {"name": "r²SCAN", "program": "our DFT code", "known_error": "On oxides and halides in our tests, it missed measured formation enthalpies by 0.07 eV per atom and volumes by 1% on average. Its competing phases and elements may have used any of our builds. Put on one zero, their energies agreed within 0.13 meV per atom in nine of ten, but about one magnetic run in fifty ended in another state."}, "notes": ["A learned potential took the relaxation's first steps, and DFT finished it. No distortion of lower symmetry was looked for, except any that an order of spins or orbitals brings, so the crystal may be unstable against one.", "The values with spin–orbit coupling rest on a further run, with no atom moved. All the others leave it out. In our tests on ThN and ThTe, the coupling raised the formation energy by 0.01 eV per atom in our DFT code, but by 0.06 and 0.03 in VASP.", "The hull is built from a list of measured and predicted phases of these elements, in the same method. Most of those were relaxed by a learned potential and then loosely by DFT, which in a few left the potential's cell as it was.", "In our tests the cohesive energies of Th to Cm missed by up to 1 eV per atom.", "A label such as K1 counts that element's sites, in the structure's order.", "The formation energy is relative to bcc K, fcc Ca, fcc Th and O₂ molecules.", "Our list of phases has no other structure of this formula, so none was compared.", "Thorium has no stable isotope, so this crystal is radioactive.", "The gap in r²SCAN is typically 20 to 30% too narrow, by our tests.", "With spin–orbit coupling a gap in r²SCAN is usually too narrow, so it needn't be nearer the real one than the gap without."], "structure": {"cell": {"a": 6.128, "b": 3.638, "c": 6.533, "beta": 108.14}, "sites": [["K", "1a", 0, 0, 0], ["K", "1e", 0.5, 0.5, 0], ["Ca", "1f", 0, 0.5, 0.5], ["Th", "1g", 0.5, 0, 0.5], ["O", "2m", 0.2442, 0, 0.6888], ["O", "2n", 0.2798, 0.5, 0.3077]], "relaxed_in": "r²SCAN", "before_relaxation": {"source": "a calculated one from the Alexandria database", "space_group": "P2/m", "cell": {"a": 6.182, "b": 3.662, "c": 6.602, "beta": 108.03}, "sites": [["K", "1a", 0, 0, 0], ["K", "1e", 0.5, 0.5, 0], ["Ca", "1f", 0, 0.5, 0.5], ["Th", "1g", 0.5, 0, 0.5], ["O", "2m", 0.2453, 0, 0.6876], ["O", "2n", 0.2816, 0.5, 0.3094]]}}, "values": {"formation_energy_eV_per_atom": -2.891, "energy_above_hull_meV_per_atom": 22, "cohesive_energy_eV_per_atom": 5.53, "band_gap_eV": 4.06, "gap_is_direct": false, "least_direct_gap_eV": 4.15, "density_g_per_cm3": 4.97, "volume_Å3_per_atom": 17.3, "magnetic_order": "none", "formation_energy_with_spin_orbit_eV_per_atom": -2.892, "band_gap_with_spin_orbit_eV": 3.93, "least_direct_gap_with_spin_orbit_eV": 4.06, "dimensions_of_bonding": 3, "is_polar": false, "nearest_neighbours_Å": {"Th–O": 2.28, "Ca–O": 2.42, "K–O": 2.75}, "neighbours": {"K1": "6 O (4 at 2.85 and 2 at 2.88 Å) [KO₆ octahedron, angles 79 to 101°]", "K2": "6 O (2 at 2.75 and 4 at 2.81 Å) [KO₆ octahedron, angles 76 to 104°]", "Ca": "6 O (2 at 2.42 and 4 at 2.43 Å) [CaO₆ octahedron, angles 81 to 99°]", "Th": "6 O (2 at 2.28 and 4 at 2.38 Å) [ThO₆ octahedron, angles 80 to 100°]", "O1": "1 Th at 2.28 Å, 2 Ca at 2.43 Å and 3 K (2 at 2.81 and 1 at 2.88 Å)", "O2": "2 Th at 2.38 Å, 1 Ca at 2.42 Å and 3 K (1 at 2.75 and 2 at 2.85 Å)"}, "shortest_distances_of_other_pairs_Å": {"K–K": 3.56, "Ca–Th": 3.56, "Ca–Ca": 3.64, "Th–Th": 3.64, "K–Ca": 3.72, "K–Th": 3.72}, "lowest_mixture_of_other_formulas": [{"formula": "K2ThO3", "space_group": "C2/c", "share_of_atoms": 0.75, "formation_energy_eV_per_atom": -2.812, "structure_is_from": "the Materials Project"}, {"formula": "CaO", "space_group": "Fm-3m", "share_of_atoms": 0.25, "formation_energy_eV_per_atom": -3.219, "structure_is_from": "the Materials Project"}], "energy_above_that_mixture_meV_per_atom": 22}, "notes_on_the_results": {"notes": ["Through its 6 O, Ca shares edges with 2 Ca and 4 Th. Through its 6 O, Th shares edges with 4 Ca and 2 Th. That count leaves out K.", "No moments survive from a start with parallel spins.", "The band gap is indirect, from the zone-boundary point k = (0.5, 0.5, −0.5) to Γ. The least direct gap lies at Γ. Here k is in the reciprocal axes of the conventional cell."]}, "run_times": {"relaxation_and_ground_state": ["The learned potential PET-MAD, first guess at the structure, which DFT may not use (8 atoms): 13 s on 4 vCPUs (AMD EPYC).", "Our DFT code, r²SCAN single point, 3 runs (8 atoms): from 9 s (48 k-points) to 23 s (72 k-points, spin-polarised) on 4 vCPUs (Intel Xeon), summing to 48 s.", "Our DFT code, r²SCAN relaxation (8 atoms, 72 k-points, 5 steps): 21 s on 4 vCPUs (Intel Xeon).", "Our DFT code, r²SCAN single point with band energies, 2 runs (8 atoms, 72 k-points): 9 s (bands at 10 k-points) and 17 s (bands at 138 k-points) on 4 vCPUs (Intel Xeon).", "Our DFT code, r²SCAN+SOC single point with band energies (8 atoms, 48 k-points, bands at 13 k-points): 20 s on 4 vCPUs (Intel Xeon).", "Our DFT code, r²SCAN+SOC single point with band energies (8 atoms, 48 k-points, with a search for the band edges over many further k-points): 8 s on 16 vCPUs (Intel Xeon).", "Together these used 11 vCPU-minutes."]}}